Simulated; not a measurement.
{"formula": "Ba2Bi3Sb2", "space_group": "C2/m", "property": "plasma frequency and Fermi velocity", "method": {"name": "r²SCAN+rVV10", "program": "The DFT code and BoltzTraP2 26.3.1", "known_error": "In our tests on 28 metals, its plasma frequencies missed the measured ones by 13% in the median and were mostly too high, most of all in the magnets Fe and FeSn, at 1.7 and 2.6 times the measured."}, "notes": ["BoltzTraP2 interpolated the bands from 580 irreducible k-points. The sums over the Fermi surface are at 300 K, without spin–orbit coupling. The plasma frequency is Drude's, unscreened. All electrons are taken to have one mean free path λ, which isn't calculated. Correlations that make electrons heavier are left out."], "structure": {"cell": {"a": 12.408, "b": 5.464, "c": 7.546, "beta": 98.99}, "sites": [["Ba", "4i", 0.3708, 0, 0.2119], ["Bi", "2a", 0, 0, 0], ["Bi", "4i", 0.118, 0, 0.4205], ["Sb", "4i", 0.3349, 0, 0.7298]], "relaxed_in": "r²SCAN+rVV10", "starting_structure": "a calculated one from the Alexandria database"}, "values": {"plasma_frequency_eV": 3.75, "rms_fermi_velocity_1e5_m_per_s": 6.95, "resistivity_times_mean_free_path_1e-16_ohm_m2": 25.8, "lowest_plasma_frequency_eV": 2.17, "highest_plasma_frequency_eV": 4.46, "resistivity_times_mean_free_path_along_best_axis_1e-16_ohm_m2": 19.4, "resistivity_times_mean_free_path_along_worst_axis_1e-16_ohm_m2": 66.8}, "ground_state": {"method": "r²SCAN+rVV10", "program": "dft", "energy_above_hull_meV_per_atom": 104, "magnetic_order": "none"}, "notes_on_the_results": {"notes": ["The plasma frequency is 4.46 eV along b, 4.19 at 17° from [101] and 2.17 at 10° from [10−1], with a root mean square of 3.75. On their own k-mesh, these sums have 0.40 states per eV and atom at the Fermi level.", "The resistivity times λ is 19.4 × 10⁻¹⁶ Ω m² along b, 20.2 at 16° from [101] and 66.8 at 11° from [10−1], with a harmonic mean of 25.8."]}, "run_times": {"this_property": ["r²SCAN+rVV10 single point with band energies, 5 runs (7 atoms, 240 k-points): from 11 s (bands at 320 k-points) to 36 s (bands at 262 k-points) on 16 vCPUs, summing to 1.8 min.", "BoltzTraP2, band interpolation and Boltzmann transport, 3 runs (7 atoms, 4 bands): from 4 s (262 irreducible k-points) to 7 s (580 irreducible k-points) on 4 vCPUs (AMD EPYC), summing to 16 s.", "Together these used 30 vCPU-minutes."]}}